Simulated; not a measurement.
{"formula": "CaLa4N4", "space_group": "I4/m", "property": "electric field gradients and quadrupole couplings", "method": {"name": "r²SCAN", "program": "dft", "known_error": "In our tests on 74 crystals, none a known magnet or with a U, 83 quadrupole couplings lay typically 10% from the measured ones, but small ones can be far off, and in four salts with nearly degenerate d orbitals Fe's Mössbauer splittings were mostly 1.6 to 3 times too large."}, "notes": ["The gradients are for atoms at rest. Vzz is the tensor's principal value of largest size. A coupling is the size of eQVzz/h, for the isotope's tabulated quadrupole moment Q (Stone, IAEA, INDC(NDS)-0833, 2021).", "The gradients are those of the magnetic state, whose order, uneven filling of the orbitals or slight distortion can give a site a gradient or an asymmetry that the structure's symmetry forbids. Where it makes a site's atoms differ, the largest is given. An NQR line leaves out the hyperfine field of that order, which would split it.", "The remaining notes are on the crystal's structure and ground state.", "r²SCAN can give a metal moments that are too large, or that the real one lacks, and can choose the wrong order."], "caution": "Some of these results are doubtful; see the notes after them.", "values": {"sites": {"Ca": {"Vzz_1e21_V_per_m2": 6.17, "asymmetry": 0.0, "isotope": "43Ca", "quadrupole_coupling_size_MHz": 6.08, "highest_NQR_line_MHz": 1.3}, "La": {"Vzz_1e21_V_per_m2": 14.5, "asymmetry": 0.01, "isotope": "139La", "quadrupole_coupling_size_MHz": 72.5, "highest_NQR_line_MHz": 15.5}, "N": {"Vzz_1e21_V_per_m2": -1.67, "asymmetry": 0.88, "Vzz_axis": "at right angles to c (towards a neighbouring La)", "isotope": "14N", "quadrupole_coupling_size_MHz": 0.824, "highest_NQR_line_MHz": 0.8}}}, "structure": {"cell": {"a": 8.291, "c": 5.327}, "sites": [["Ca", "2a", 0, 0, 0], ["La", "8h", 0.184, 0.385, 0], ["N", "8h", 0.0947, 0.7019, 0]], "relaxed_in": "r²SCAN", "starting_structure": "a calculated one from the Alexandria database"}, "ground_state": {"method": "r²SCAN", "program": "dft", "energy_above_hull_meV_per_atom": 33, "magnetic_order": "ferromagnetic", "kind_of_order_is_decided_in_this_method": false}, "notes_on_the_results": {"notes": ["By Löwdin's projections, N's p orbital along the axis of Vzz holds 1.39 electrons, and the two across it 1.38 each on average. These counts move charge from anions to cations, so they compare only between sites with like neighbours, and to about 0.03 electron. In our tests an imbalance of under 0.2 electron followed the gradient poorly.", "At Ca and La, a coarser mesh of k-points may change the gradient by up to a quarter, or by 0.04 × 10²¹ V/m² where it is small.", "Where the asymmetry is near 1, Vzz's sign and axis say little.", "The remaining notes are on the crystal's structure and ground state.", "The magnetic order is undecided, since a rougher run with opposed spins, which are slight within the atomic spheres, ended near or below parallel spins and wasn't followed up."]}, "run_times": {"this_property": ["r²SCAN single point with electric field gradients, 2 runs (9 atoms, spin-polarised): 35 s (1,215 k-points) and 67 s (2,592 k-points) on 16 vCPUs (AMD EPYC).", "r²SCAN single point (9 atoms, 500 k-points, spin-polarised): 18 s on 16 vCPUs (AMD EPYC).", "Together these used 32 vCPU-minutes."]}}